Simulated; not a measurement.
{"formula": "SrTa2V2O11", "space_group": "Cm", "property": "quasiparticle band gap", "method": {"name": "G₀W₀ from r²SCAN with the DFT code's correction for the incomplete basis, without phonons or spin–orbit coupling, but for the values that name the coupling", "program": "The DFT code, with the basis correction from", "known_error": "In our tests on 28 compounds of Ti, V or Cr, G₀W₀ from r²SCAN with the basis correction and the self-energy's diagonal alone missed 9 measured band gaps by 0.3 eV on average (by 6% in the median) and by 0.9 at worst, and was too wide in 7 and too narrow in 2. It lay from 0.27 eV below to 2.61 eV above the 19 measured optical gaps, which excitons can lower, and differed from them by 32% in the median. Spin–orbit coupling was included in 24 of those tests."}, "notes": ["For the gap with spin–orbit coupling, each band edge is moved as the coupling moves it in r²SCAN.", "Excitons absorb light below this gap: by some tens of meV in a covalent semiconductor, by up to several tenths of an eV in an oxide, and by 1 to 4 eV where molecular ions or separate groups, such as NO₂⁻ or VO₄³⁻, hold them.", "Coordinates of k are in the reciprocal axes of the conventional cell."], "caution": "Some of these results are doubtful; see the notes after them.", "values": {"band_gap_eV": 4.56, "gap_type": "direct, or nearly so", "valence_top_at": "Γ", "conduction_bottom_at": "Γ", "least_direct_gap_eV": 4.56, "numerical_error_eV": 0.25, "quasiparticle_weight_at_valence_top": 0.74, "quasiparticle_weight_at_conduction_bottom": 0.77, "gap_between_the_same_states_in_r²SCAN_eV": 3.17, "gap_between_the_same_states_with_bare_exchange_eV": 14.3, "band_gap_with_spin_orbit_eV": 4.49, "least_direct_gap_with_spin_orbit_eV": 4.49}, "structure": {"cell": {"a": 9.527, "b": 5.549, "c": 9.514, "beta": 109.22}, "sites": [["Sr", "2a", 0, 0, 0], ["Ta", "2a", 0.0859, 0, 0.3893], ["Ta", "2a", 0.8267, 0, 0.6119], ["V", "2a", 0.3656, 0, 0.1852], ["V", "2a", 0.5732, 0, 0.8155], ["O", "2a", 0.2314, 0, 0.2703], ["O", "2a", 0.2725, 0, 1.0067], ["O", "2a", 0.5995, 0, -0.0059], ["O", "2a", 0.746, 0, 0.7883], ["O", "2a", 0.9286, 0, 0.4703], ["O", "4b", 0.1931, 0.2504, 0.5156], ["O", "4b", 0.4743, 0.2596, 0.2268], ["O", "4b", 0.4739, 0.2594, 0.7453]], "relaxed_in": "r²SCAN", "starting_structure": "a calculated one from the Open Quantum Materials Database"}, "ground_state": {"method": "r²SCAN", "program": "dft", "energy_above_hull_meV_per_atom": 0, "band_gap_eV": 3.17, "band_gap_with_spin_orbit_eV": 3.1, "magnetic_order": "none"}, "notes_on_the_results": {"notes": ["Other k-points, in another valley or along a flat band, lie so near an edge in energy that whether the gap is direct is too close to tell. Taken at face value, the valence band is about as high at the zone-boundary point k = (0, 0, 0.5) as at Γ.", "On 32 k-points, with the screening and the empty bands cut off at 100 eV, G₀W₀'s gap is an unconverged 4.63 eV between the final edge states. Extrapolating the mesh, from 15 and 32 points, changes that by −0.01 eV. The DFT code's own correction for the incomplete basis, taken from two further runs on that finer mesh, one without it and one with it and with the program's own choice of bands and screening cutoff, changes it by −0.07 eV. The numerical error is about ±0.25 eV, mostly from the basis. The basis's share of that error isn't measured for this crystal, but is taken as 40% of the correction, and at least 0.25 eV.", "The compact d levels of V converge very slowly with the basis in GW, so where they form a band edge, the gap rests on the DFT code's correction for that basis, and may be off by a few tenths of an eV. Its accuracy isn't established for V, where the error may be larger.", "As is usual, this G₀W₀ takes only the self-energy's diagonal, and linearises the quasiparticle equation. The weights Z are from the runs without the basis correction.", "The DFT code gives the quasiparticle levels and their correction for the basis, and our own scripts extrapolate them in k-points and interpolate them onto a denser mesh of k-points."]}, "run_times": {"this_property": ["G₀W₀@r²SCAN quasiparticle energies with their ground state (16 atoms, 15 k-points, 603 bands, 100 eV screening cutoff): 74 s on 4 vCPUs (Intel Xeon).", "G₀W₀@r²SCAN quasiparticle energies with their ground state (16 atoms, 32 k-points, 603 bands, 100 eV screening cutoff): 59 s on 16 vCPUs (AMD EPYC).", "r²SCAN single point with band energies (16 atoms, 32 k-points, bands at 6 k-points): 14 s on 4 vCPUs (Intel Xeon).", "G₀W₀@r²SCAN quasiparticle energies without the basis correction, with their ground state (16 atoms, 32 k-points, 603 bands, 100 eV screening cutoff): 4.8 min on 4 vCPUs (Intel Xeon).", "G₀W₀@r²SCAN quasiparticle energies with the basis correction, with their ground state (16 atoms, 32 k-points, 410 bands, 100 eV screening cutoff): 6.1 min on 4 vCPUs (Intel Xeon).", "r²SCAN+SOC single point with band energies (16 atoms, 32 k-points, with a search for the band edges over many further k-points): 27 s on 16 vCPUs (AMD EPYC).", "Together these used 72 vCPU-minutes."]}}